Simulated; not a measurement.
{"formula": "Cu2FeF9", "space_group": "P-3m1", "property": "dielectric response", "method": {"name": "r²SCAN+U (U = 2.5 eV on Fe) finite displacements for the vibrations and the Born charges, by forces and Berry phases, and HSE06 perturbation theory for the electronic permittivity, at 0 K, in its magnetic order", "program": "dft", "known_error": "In our tests of this method on magnetic insulators in which HSE06 gave a value, most of them with a U, the electronic permittivity was typically 5% from the measured one (12 crystals, whose mean errors reached 10%), and the static one typically 7% (15, many measured at room temperature, whose mean errors reached 21%)."}, "notes": ["Perturbation theory here doesn't take r²SCAN with spin, so the electronic permittivity is HSE06's, on the same structure.", "The indices and the reflectance, at normal incidence, hold well below the gap and above the vibrations, and the polarisability is by Clausius and Mossotti's relation. A single permittivity is a mean over directions, and the single index and the reflectance follow from the mean electronic permittivity. The principal indices are listed lowest first, and the birefringence is their spread.", "Tensors have x along a and y in the plane of a and b, and a Born tensor is that of the atom at its site's listed position, with a row for each direction of the field. An element's sites are numbered in the structure's order.", "The listed frequencies are harmonic, at Γ and transverse, with each degenerate set given once. Stability away from Γ wasn't calculated.", "The remaining notes are on the crystal's structure and ground state.", "r²SCAN+U can choose the wrong magnetic order, or give one to a crystal that really has none."], "caution": "The crystal's structure or ground state is in some doubt; see the notes after the results.", "values": {"static_permittivity": 7.35, "electronic_permittivity": 3.72, "ionic_permittivity": 3.63, "refractive_index": 1.93, "principal_refractive_indices": [1.923, 1.933, 1.933], "birefringence": 0.01, "reflectance_below_the_gap": 0.101, "electronic_polarisability_Å3_per_formula_unit": 18.2, "static_permittivity_tensor": [[7.42, 0, 0], [0, 7.42, 0], [0, 0, 7.21]], "electronic_permittivity_tensor": [[3.74, 0, 0], [0, 3.74, 0], [0, 0, 3.7]], "born_charges_e": [{"site": "Cu", "mean": 3.39, "tensor": [[3.47, 0, 0], [0, 3.47, 0], [0, 0, 3.24]]}, {"site": "Fe", "mean": 4.57, "tensor": [[4.42, 0, 0], [0, 4.42, 0], [0, 0, 4.86]]}, {"site": "F1", "mean": -1.1, "tensor": [[-0.35, 0, 0], [0, -2.02, -1.14], [0, -0.85, -0.92]]}, {"site": "F2", "mean": -1.34, "tensor": [[-1.68, 0.66, -0.96], [0.66, -0.91, 0.55], [-1.06, 0.61, -1.43]]}], "infrared_active_frequencies_cm-1": [50, 177, 231, 234, 241, 245, 305, 330, 513, 557, 559, 612], "permittivity_that_each_adds": [0.15, 0.0, 0.26, 0.55, 0.58, 0.3, 0.02, 0.02, 0.05, 0.59, 1.11, 0.0], "other_optical_frequencies_cm-1": [33, 81, 81, 177, 247, 250, 311, 328, 492, 620], "highest_polar_longitudinal_frequency_cm-1": 686}, "structure": {"cell": {"a": 5.324, "c": 6.519}, "sites": [["Cu", "2d", "1/3", "2/3", 0.3369], ["Fe", "1a", 0, 0, 0], ["F", "3f", 0.5, 0, 0.5], ["F", "6i", 0.1681, 0.8319, 0.1685]], "relaxed_in": "r²SCAN+U (U = 2.5 eV on Fe)", "starting_structure": "a calculated one, made by putting other elements into a structure from the Materials Project or the Crystallography Open Database and relaxing it with the learned potential PET-OMat"}, "ground_state": {"method": "r²SCAN+U", "program": "dft", "energy_above_hull_meV_per_atom": 26, "magnetic_order": "antiferromagnetic"}, "notes_on_the_results": {"notes": ["Of the 3.63 that the ions add to the mean permittivity, 1.11 comes from the vibration at 559 cm⁻¹ (kinetic energy 84% F and 13% Cu), 0.59 from that at 557 cm⁻¹ (84% F) and 0.58 from that at 241 cm⁻¹ (84% F and 13% Cu). The lowest vibration that adds 0.1 or more is at 50 cm⁻¹ (99% F), and adds 0.15. The polar vibrations' mean frequency, weighted by what each adds and taken over inverse squares, is 192 cm⁻¹.", "The lowest optical vibration's kinetic energy is 100% F, and the highest one's 93% F.", "The structure's symmetry forbids piezoelectricity.", "For comparison, the crystal was relaxed again and calculated wholly in PBEsol, with a U of 7 eV on Cu and 3.5 eV on Fe. Its volume there is 1.0% larger. Its gap on the k-mesh is then 0.95 eV. That gives a mean electronic permittivity of 8.14 and no firm static one, with the lowest vibration at 53i cm⁻¹. That relaxation, and any run in PBEsol with phonons or Berry phases, count in this record's times, but not in its values.", "The remaining notes are on the crystal's structure and ground state.", "The crystal has moments on Cu, which has no U, and in our tests on such compounds the gap in r²SCAN+U was typically a third of HSE06's."]}, "run_times": {"this_property": ["r²SCAN+U finite-difference Γ-point phonons with their ground state (24 atoms, 50 k-points, spin-polarised): 3.5 min on 16 vCPUs (Intel Xeon).", "r²SCAN+U single point with Berry-phase polarisation, 10 runs (24 atoms, 108 k-points, spin-polarised): 18 to 80 s each on 16 vCPUs (Intel Xeon), summing to 7.6 min.", "HSE06 single point (24 atoms, 36 k-points, spin-polarised): 4.9 min on 16 vCPUs (Intel Xeon).", "HSE06 DFPT permittivity and Born charges with their ground state (24 atoms, 36 k-points, further k-points of its own for the field's response, spin-polarised): 6.8 min on 32 vCPUs (Intel Xeon).", "PBEsol+U single point (24 atoms, 36 k-points, spin-polarised): 12 s on 4 vCPUs (AMD EPYC).", "PBEsol+U single point, 2 runs (24 atoms, spin-polarised): 7 s (144 k-points) and 11 s (192 k-points) on 16 vCPUs (AMD EPYC).", "PBEsol+U relaxation, 2 runs (24 atoms, spin-polarised): 9 s (36 k-points, 6 steps) and 9 s (72 k-points, 2 steps) on 16 vCPUs (AMD EPYC).", "PBEsol+U single point with band energies, 2 runs (24 atoms, 144 k-points, spin-polarised): 11 s (bands at 11 k-points) and 19 s (bands at 57 k-points) on 16 vCPUs (AMD EPYC).", "PBEsol+U DFPT Γ-point phonons, permittivity and Born charges with their ground state (24 atoms, 72 k-points, further k-points of its own for the field's response, spin-polarised): 3.3 min on 16 vCPUs (Intel Xeon).", "Together these used 9.1 vCPU-hours."]}}